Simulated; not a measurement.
{"material": "amorphous Si₅₈Zn₂₇La₁₅ oxide", "family": "silicate glasses and oxynitrides", "design": {"base": "Si", "second": "La", "second_percent": 15, "third": "Zn", "third_percent": 27, "fourth": null, "fourth_percent": 0, "nitrogen": 0}, "nominal_atomic_percent": {"La": 5.65, "O": 62.34, "Si": 21.85, "Zn": 10.17}, "method": "One cell of this glass, which learned potentials quenched from the melt and DFT then relaxed. One cell's values scatter about the glass's. Springs kept the hot anions from pairing. So fast a quench leaves more disorder than a real glass has, and the composition may really crystallise or unmix. VASP then calculated the cells in r²SCAN+rVV10 at one k-point, without spin. A cell counts as relaxed if no force is over 0.15 eV/Å. A learned potential proposes how the ions follow a strain or a field, and directions in which it slides are pinned. That can leave one cell's modulus a fifth too high. The moduli are Voigt's averages, an upper bound. Neighbours are counted within 1.32 times the cation's usual distance to its three nearest anions, and their means are over the cations. The mean bond length averages each kind of bond's median. The formation energy is from the elements' crystals and molecules, whose runs had their own cutoff and k-meshes, with no correction. The electrons' responses are plain r²SCAN's. The spectrum is of independent electrons on a finer mesh, with the empty bands raised by HSE06's shift. Tauc's line is fitted where α is 30,000 to 200,000 per cm, and no gap is given where it ends well below the cells' lowest transitions. The index is at 633 nm, from ε∞ in a finite field, with that spectrum's dispersion.", "check_against_measurements": {"summary": "Against measurements on dense films and bulk glasses of oxides and oxynitrides, this method's mean error, and its root-mean-square error in a change, were: density 1% low and 5% (45 cases); Young's modulus 18% low and 21% (29 cases); index 1% high and 3% (34 cases); dielectric constant κ 3% low and 37% (76 cases); Tauc gap 13% low and 23% (31 cases, and 1 with no value). Over amorphous materials of all sorts, they were 1% high and 2% for 50 bond lengths, and 1% high and 13% for 53 coordination numbers. No formation energy or thermal conductivity was compared.", "properties": {"density": {"bar": "met", "least_change_taken_as_resolved": "12%"}, "Young's modulus": {"bar": "missed, with an error in a change of 21% (23% among films), against a bar of 11% and 64% for predicting no change", "least_change_taken_as_resolved": "26%"}, "refractive index": {"bar": "missed, with an error in a change of 4.1% among films, against a bar of 3.5% and 19% for predicting no change", "least_change_taken_as_resolved": "7%"}, "dielectric constant κ": {"bar": "missed, with an error in a change of 37% (45% among films), against a bar of 15% and 90% for predicting no change", "least_change_taken_as_resolved": "45%"}, "Tauc gap": {"bar": "missed, with an error in a change of 23%, against a bar of 9% and 39% for predicting no change", "least_change_taken_as_resolved": "26%"}, "mean bond length": {"bar": "missed, with an error in a change of 2.7% among films, against a bar of 2% and 22% for predicting no change", "least_change_taken_as_resolved": "4%"}, "mean coordination number": {"bar": "missed, with an error in a change of 13% (15% among films), against a bar of 10% and 69% for predicting no change", "least_change_taken_as_resolved": "17%"}}}, "atoms_in_the_cell": {"La": 6, "O": 63, "Si": 22, "Zn": 10}, "density_g_per_cm3": 3.883, "youngs_modulus_gpa": 83.185, "mean_coordination": 4.658, "mean_bond_length_angstrom": 1.943, "formation_energy_ev_per_atom": -2.853, "static_dielectric_constant": 9.067, "refractive_index": 1.699, "tauc_gap_ev": 6.105, "bulk_modulus_gpa": 53.811, "shear_modulus_gpa": 33.479, "electronic_dielectric_constant": 2.841, "hse06_gap_between_levels_at_gamma_ev": 5.466, "failures": [], "structure_from_the_learned_potential": {"cubic_cell_side_angstrom": 11.05, "positions_angstrom": {"La": [[2.624, 4.351, 10.221], [7.579, 6.646, 4.61], [3.991, 10.215, 1.935], [10.91, 7.006, 9.381], [2.883, 2.433, 4.368], [7.196, 3.107, 9.758]], "O": [[8.554, 2.513, 2.455], [1.595, 6.395, 0.054], [5.363, 2.593, 2.73], [1.736, 10.111, 2.476], [4.976, 3.652, 5.075], [7.076, 2.035, 4.586], [2.164, 10.164, 5.839], [7.391, 5.574, 9.119], [2.093, 8.719, 10.251], [7.157, 5.302, 6.519], [7.529, 4.336, 0.818], [0.747, 8.374, 7.459], [0.647, 3.683, 0.63], [3.527, 10.893, 10.544], [0.707, 9.005, 4.387], [3.705, 7.872, 1.161], [0.864, 0.009, 10.589], [8.463, 0.054, 3.418], [0.743, 6.631, 3.24], [3.051, 2.061, 1.873], [0.459, 3.018, 9.201], [9.279, 0.729, 8.519], [5.636, 6.875, 3.12], [2.139, 10.481, 8.311], [9.769, 10.805, 6.09], [1.537, 5.471, 8.362], [1.421, 5.821, 5.727], [3.771, 5.685, 6.972], [3.382, 8.35, 7.267], [4.789, 0.563, 6.381], [5.874, 10.601, 3.251], [9.436, 2.416, 10.669], [9.662, 2.013, 4.777], [8.712, 3.755, 7.983], [5.57, 7.141, 8.204], [3.891, 8.829, 3.97], [7.403, 8.898, 4.558], [6.154, 6.578, 10.95], [5.136, 4.544, 9.161], [9.389, 5.105, 2.605], [9.036, 9.126, 7.905], [0.354, 1.741, 6.701], [10.142, 8.45, 2.342], [7.073, 4.407, 3.468], [0.703, 0.606, 4.343], [3.842, 6.552, 9.946], [5.535, 0.614, 9.017], [3.283, 6.218, 3.954], [2.444, 3.525, 6.657], [9.65, 10.274, 0.633], [5.034, 1.997, 0.115], [3.22, 2.1, 9.221], [7.624, 9.106, 1.903], [4.233, 4.393, 1.076], [7.265, 11.045, 7.092], [5.169, 7.288, 5.596], [6.277, 2.497, 7.561], [1.533, 4.248, 3.562], [9.109, 7.703, 0.048], [9.809, 7.407, 4.811], [3.186, 0.209, 3.973], [9.938, 5.021, 10.262], [9.471, 6.33, 7.534]], "Si": [[2.102, 10.311, 9.909], [10.6, 3.548, 10.482], [2.211, 5.1, 6.961], [5.544, 6.117, 9.508], [8.436, 1.612, 3.802], [1.736, 10.323, 4.203], [4.309, 1.162, 9.913], [7.331, 9.907, 3.337], [8.198, 4.094, 2.253], [8.255, 5.299, 7.731], [4.375, 2.829, 1.453], [5.962, 0.921, 7.4], [10.669, 0.96, 5.497], [6.104, 3.206, 4.04], [8.806, 10.629, 7.442], [9.052, 8.847, 1.17], [2.85, 7.402, 10.937], [1.76, 5.736, 4.148], [4.449, 7.175, 7.063], [10.849, 7.903, 3.691], [4.443, 7.34, 4.1], [2.036, 9.278, 7.157]], "Zn": [[9.982, 0.566, 10.291], [5.482, 4.176, 6.968], [4.742, 10.407, 4.955], [0.144, 4.639, 2.18], [5.028, 6.243, 1.407], [0.348, 10.401, 1.362], [1.83, 2.108, 7.901], [10.025, 8.105, 6.599], [10.063, 2.487, 7.899], [8.116, 6.045, 10.979]]}}, "structure_relaxed_by_dft": {"cubic_cell_side_angstrom": 11.001, "positions_angstrom": {"La": [[2.609, 4.321, 10.166], [7.551, 6.629, 4.612], [3.989, 10.178, 1.908], [10.84, 6.991, 9.325], [2.833, 2.404, 4.371], [7.185, 3.077, 9.714]], "O": [[8.555, 2.535, 2.487], [1.554, 6.357, 0.077], [5.373, 2.576, 2.71], [1.751, 10.045, 2.437], [4.911, 3.626, 5.061], [7.04, 2.028, 4.598], [2.105, 10.198, 5.83], [7.345, 5.537, 9.074], [2.052, 8.688, 10.219], [7.08, 5.265, 6.478], [7.463, 4.311, 0.821], [0.732, 8.357, 7.427], [0.649, 3.662, 0.626], [3.526, 10.832, 10.496], [0.831, 8.868, 4.365], [3.675, 7.834, 1.179], [0.856, 0.051, 10.573], [8.453, 0.06, 3.418], [0.734, 6.553, 3.169], [3.06, 1.987, 1.843], [0.459, 2.981, 9.149], [9.24, 0.746, 8.445], [5.631, 6.87, 3.104], [2.103, 10.474, 8.294], [9.75, 10.68, 6.056], [1.481, 5.459, 8.325], [1.386, 5.788, 5.678], [3.72, 5.693, 6.951], [3.366, 8.366, 7.231], [4.745, 0.551, 6.368], [5.867, 10.577, 3.222], [9.378, 2.396, 10.633], [9.622, 1.991, 4.823], [8.69, 3.735, 7.927], [5.54, 7.145, 8.182], [3.859, 8.809, 3.974], [7.345, 8.895, 4.615], [6.124, 6.575, 10.907], [5.082, 4.532, 9.112], [9.32, 5.153, 2.573], [9.003, 9.071, 7.921], [0.412, 1.668, 6.644], [10.173, 8.465, 2.309], [7.028, 4.403, 3.479], [0.656, 0.537, 4.243], [3.8, 6.531, 9.905], [5.551, 0.58, 8.983], [3.274, 6.189, 3.92], [2.428, 3.509, 6.65], [9.575, 10.263, 0.632], [5.054, 1.969, 0.116], [3.248, 2.088, 9.172], [7.622, 9.017, 1.959], [4.202, 4.36, 1.071], [7.238, 10.977, 7.021], [5.144, 7.262, 5.576], [6.248, 2.483, 7.529], [1.535, 4.196, 3.519], [9.073, 7.673, 0.049], [9.771, 7.401, 4.754], [3.186, 0.207, 3.954], [9.886, 4.996, 10.217], [9.401, 6.313, 7.451]], "Si": [[2.078, 10.282, 9.891], [10.549, 3.518, 10.431], [2.17, 5.086, 6.93], [5.509, 6.102, 9.47], [8.409, 1.618, 3.819], [1.763, 10.248, 4.162], [4.325, 1.142, 9.87], [7.315, 9.868, 3.359], [8.148, 4.101, 2.257], [8.198, 5.267, 7.674], [4.371, 2.792, 1.448], [5.944, 0.906, 7.361], [10.642, 0.893, 5.457], [6.061, 3.193, 4.044], [8.768, 10.56, 7.406], [9.03, 8.818, 1.171], [2.807, 7.37, 10.911], [1.76, 5.683, 4.105], [4.42, 7.175, 7.039], [10.844, 7.853, 3.646], [4.426, 7.318, 4.08], [2.012, 9.28, 7.127]], "Zn": [[9.931, 0.554, 10.212], [5.391, 4.151, 6.963], [4.762, 10.367, 4.927], [0.136, 4.712, 2.11], [5.008, 6.194, 1.411], [0.316, 10.429, 1.407], [1.851, 2.019, 7.871], [9.974, 8.087, 6.546], [10.057, 2.496, 7.785], [8.078, 6.016, 10.936]]}}, "run_times": ["melt and quench on the learned potential PET-MAD-S 1.6 (with VASP's single points, to correct its pressure), 6 runs (96 to 103 atoms): 3,936 to 5,872 s each on 4 vCPUs (AMD EPYC, Intel Xeon).", "r²SCAN+rVV10 relaxation in VASP, 6 runs (96 to 103 atoms): 492 to 4,554 s each on 16 vCPUs (AMD EPYC, Intel Xeon).", "r²SCAN response to a field in VASP, 4 runs (101 to 103 atoms): 2,006 to 3,268 s each on 16 vCPUs (AMD EPYC).", "r²SCAN+rVV10 force constants in VASP, 4 runs (101 to 103 atoms): 1,185 to 1,958 s each on 16 vCPUs (AMD EPYC, Intel Xeon).", "r²SCAN+rVV10 elastic constants in VASP, 6 runs (96 to 103 atoms): 1,819 to 4,807 s each on 16 vCPUs (AMD EPYC, Intel Xeon).", "HSE06 levels in VASP, 4 runs (101 to 103 atoms): 179 to 269 s each on 16 vCPUs (AMD EPYC, Intel Xeon).", "r²SCAN optical spectrum in VASP, 4 runs (101 to 103 atoms): 703 to 1,312 s each on 16 vCPUs (AMD EPYC, Intel Xeon).", "r²SCAN response to a field in VASP (again, by damped steps, as the Born charges had missed their sum rule) (101 atoms): 2,426 s on 16 vCPUs (Intel Xeon)."]}